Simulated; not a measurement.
{"formula": "Cu4PtO5", "space_group": "P2/m", "property": "infrared spectrum", "method": {"name": "r²SCAN, from the harmonic vibrations at Γ and the Born charges, with those charges from Berry phases, and with the electronic permittivity in HSE06", "program": "dft", "known_error": "In our tests of r²SCAN on 200 measured infrared and Raman lines of 41 crystals, half of the frequencies were within 1.6% and nine in ten within 7%, soft ones worst, but no intensity was compared with a measurement; none of those tests was on a magnet."}, "notes": ["In our tests HSE06's electronic permittivity was 5% below the measured one in MnO, and 7 to 25% below PBEsol+U's in four oxides.", "By symmetry, the optical modes are 15Ag + 12Bg, seen in Raman spectra alone; and 12Au + 18Bu, seen in infrared spectra alone.", "Only a few kinds of bond are examined in naming a mode's motion, so it may also stretch others.", "The magnetic order has less symmetry than the atoms, and the modes are averaged over its domains, so any splitting that it causes is left out.", "The lines are at their harmonic, transverse frequencies. Stability away from Γ wasn't calculated. Intensities are areas, averaged over directions and for a mole of the formula as it's written. A relative one has the largest as 100, and is null where symmetry forbids the line. Brackets give the direction of the field that is absorbed. Only the main shares of the kinetic energy are given.", "The values leave out spin–orbit coupling.", "The remaining notes are on the crystal's structure and ground state.", "r²SCAN binds monovalent Cu in oxides too weakly against divalent Cu and the metal, by about 0.1 eV for each Cu atom in our test against measurement. So it makes Cu₂O unstable against CuO and Cu, though the real one is stable.", "r²SCAN can choose the wrong magnetic order, or give one to a crystal that really has none."], "caution": "The crystal's structure or ground state is in some doubt; see the notes after the results.", "structure": {"cell": {"a": 4.172, "b": 5.17, "c": 10.552, "beta": 100.32}, "sites": [["Cu", "1a", 0, 0, 0], ["Cu", "1e", 0.5, 0.5, 0], ["Cu", "2m", 0.2013, 0, 0.3955], ["Cu", "2m", 0.4096, 0, 0.8063], ["Cu", "2n", 0.0673, 0.5, 0.1992], ["Pt", "2n", 0.3081, 0.5, 0.6063], ["O", "2k", 0, 0.2434, 0.5], ["O", "4o", 0.2067, 0.2486, 0.9045], ["O", "4o", 0.3814, 0.249, 0.29]], "relaxed_in": "r²SCAN", "starting_structure": "a calculated one from the Materials Project"}, "values": {"infrared_active_lines": 30, "strongest_line_cm-1": 562, "its_intensity_km_per_mol": 1083, "total_intensity_km_per_mol": 3585, "highest_polar_longitudinal_frequency_cm-1": 654, "lines": [{"frequency_cm-1": 67, "symmetry": "Bg", "relative_intensity": null, "raman_active": true, "kinetic_energy": "Cu 50%, Pt 32%, O 18%"}, {"frequency_cm-1": 70, "symmetry": "Au (∥ b)", "relative_intensity": 0, "raman_active": false, "kinetic_energy": "Cu 55%, Pt 27%, O 18%"}, {"frequency_cm-1": 102, "symmetry": "Ag", "relative_intensity": null, "raman_active": true, "kinetic_energy": "Cu 53%, Pt 40%"}, {"frequency_cm-1": 102, "symmetry": "Bu (⊥ b)", "relative_intensity": 0, "raman_active": false, "kinetic_energy": "Cu 64%, Pt 27%"}, {"frequency_cm-1": 123, "symmetry": "Ag", "relative_intensity": null, "raman_active": true, "kinetic_energy": "Cu 66%, Pt 32%"}, {"frequency_cm-1": 124, "symmetry": "Bu (⊥ b)", "relative_intensity": 0, "raman_active": false, "kinetic_energy": "Cu 97%"}, {"frequency_cm-1": 128, "symmetry": "Bu (⊥ b)", "relative_intensity": 0, "raman_active": false, "kinetic_energy": "Cu 64%, Pt 29%"}, {"frequency_cm-1": 133, "symmetry": "Ag", "relative_intensity": null, "raman_active": true, "kinetic_energy": "Cu 81%"}, {"frequency_cm-1": 149, "symmetry": "Bg", "relative_intensity": null, "raman_active": true, "kinetic_energy": "Pt 49%, Cu 37%"}, {"frequency_cm-1": 160, "symmetry": "Bu (⊥ b)", "relative_intensity": 0, "raman_active": false, "kinetic_energy": "Cu 72%, Pt 27%"}, {"frequency_cm-1": 164, "symmetry": "Ag", "relative_intensity": null, "raman_active": true, "kinetic_energy": "Cu 78%, Pt 22%"}, {"frequency_cm-1": 166, "symmetry": "Bu (⊥ b)", "relative_intensity": 0, "raman_active": false, "kinetic_energy": "Cu 98%"}, {"frequency_cm-1": 172, "symmetry": "Au (∥ b)", "relative_intensity": 0, "raman_active": false, "kinetic_energy": "Cu 77%, O 17%"}, {"frequency_cm-1": 173, "symmetry": "Bu (⊥ b)", "relative_intensity": 1, "raman_active": false, "kinetic_energy": "Cu 81%"}, {"frequency_cm-1": 174, "symmetry": "Ag", "relative_intensity": null, "raman_active": true, "kinetic_energy": "Cu 52%, Pt 42%"}, {"frequency_cm-1": 185, "symmetry": "Bu (⊥ b)", "relative_intensity": 0, "raman_active": false, "kinetic_energy": "Cu 86%"}, {"frequency_cm-1": 200, "symmetry": "Bg", "relative_intensity": null, "raman_active": true, "kinetic_energy": "Cu 82%"}, {"frequency_cm-1": 204, "symmetry": "Au (∥ b)", "relative_intensity": 0, "raman_active": false, "kinetic_energy": "Cu 85%"}, {"frequency_cm-1": 206, "symmetry": "Ag", "relative_intensity": null, "raman_active": true, "kinetic_energy": "Cu 64%, Pt 22%"}, {"frequency_cm-1": 215, "symmetry": "Bu (⊥ b)", "relative_intensity": 2, "raman_active": false, "kinetic_energy": "Cu 79%"}, {"frequency_cm-1": 236, "symmetry": "Bu (⊥ b)", "relative_intensity": 0, "raman_active": false, "kinetic_energy": "Cu 89%"}, {"frequency_cm-1": 237, "symmetry": "Ag", "relative_intensity": null, "raman_active": true, "kinetic_energy": "Cu 78%"}, {"frequency_cm-1": 237, "symmetry": "Au (∥ b)", "relative_intensity": 1, "raman_active": false, "kinetic_energy": "Cu 73%"}, {"frequency_cm-1": 253, "symmetry": "Bg", "relative_intensity": null, "raman_active": true, "kinetic_energy": "Cu 80%, O 18%"}, {"frequency_cm-1": 301, "symmetry": "Ag", "relative_intensity": null, "raman_active": true, "kinetic_energy": "Cu 83%"}, {"frequency_cm-1": 304, "symmetry": "Au (∥ b)", "relative_intensity": 0, "raman_active": false, "kinetic_energy": "Cu 97%"}, {"frequency_cm-1": 325, "symmetry": "Bg", "relative_intensity": null, "raman_active": true, "kinetic_energy": "O 99%", "motion": "stretches Cu–O"}, {"frequency_cm-1": 326, "symmetry": "Bu (⊥ b)", "relative_intensity": 1, "raman_active": false, "kinetic_energy": "Cu 93%"}, {"frequency_cm-1": 335, "symmetry": "Bg", "relative_intensity": null, "raman_active": true, "kinetic_energy": "O 92%", "motion": "stretches Cu–O"}, {"frequency_cm-1": 366, "symmetry": "Au (∥ b)", "relative_intensity": 0, "raman_active": false, "kinetic_energy": "O 95%", "motion": "stretches Cu–O"}, {"frequency_cm-1": 386, "symmetry": "Bg", "relative_intensity": null, "raman_active": true, "kinetic_energy": "O 95%", "motion": "stretches Cu–O"}, {"frequency_cm-1": 401, "symmetry": "Bg", "relative_intensity": null, "raman_active": true, "kinetic_energy": "O 91%", "motion": "stretches Cu–O"}, {"frequency_cm-1": 405, "symmetry": "Au (∥ b)", "relative_intensity": 2, "raman_active": false, "kinetic_energy": "O 90%", "motion": "stretches Cu–O"}, {"frequency_cm-1": 451, "symmetry": "Bu (⊥ b)", "relative_intensity": 10, "raman_active": false, "kinetic_energy": "O 93%", "motion": "stretches Cu–O"}, {"frequency_cm-1": 458, "symmetry": "Au (∥ b)", "relative_intensity": 0, "raman_active": false, "kinetic_energy": "O 86%", "motion": "stretches Cu–O"}, {"frequency_cm-1": 464, "symmetry": "Bg", "relative_intensity": null, "raman_active": true, "kinetic_energy": "O 86%", "motion": "stretches Cu–O"}, {"frequency_cm-1": 468, "symmetry": "Ag", "relative_intensity": null, "raman_active": true, "kinetic_energy": "O 95%", "motion": "stretches Cu–O"}, {"frequency_cm-1": 473, "symmetry": "Bg", "relative_intensity": null, "raman_active": true, "kinetic_energy": "O 91%", "motion": "stretches Pt–O"}, {"frequency_cm-1": 481, "symmetry": "Bu (⊥ b)", "relative_intensity": 37, "raman_active": false, "kinetic_energy": "O 82%, Cu 18%", "motion": "stretches Cu–O"}, {"frequency_cm-1": 482, "symmetry": "Au (∥ b)", "relative_intensity": 2, "raman_active": false, "kinetic_energy": "O 89%", "motion": "stretches Cu–O"}, {"frequency_cm-1": 488, "symmetry": "Ag", "relative_intensity": null, "raman_active": true, "kinetic_energy": "O 91%", "motion": "stretches Cu–O"}, {"frequency_cm-1": 498, "symmetry": "Ag", "relative_intensity": null, "raman_active": true, "kinetic_energy": "O 86%", "motion": "stretches Cu–O"}, {"frequency_cm-1": 502, "symmetry": "Bu (⊥ b)", "relative_intensity": 18, "raman_active": false, "kinetic_energy": "O 92%", "motion": "stretches Cu–O"}, {"frequency_cm-1": 511, "symmetry": "Au (∥ b)", "relative_intensity": 17, "raman_active": false, "kinetic_energy": "O 83%, Cu 15%", "motion": "stretches Cu–O"}, {"frequency_cm-1": 517, "symmetry": "Bu (⊥ b)", "relative_intensity": 78, "raman_active": false, "kinetic_energy": "O 79%, Cu 20%", "motion": "stretches Cu–O"}, {"frequency_cm-1": 521, "symmetry": "Bg", "relative_intensity": null, "raman_active": true, "kinetic_energy": "O 93%", "motion": "stretches Cu–O"}, {"frequency_cm-1": 528, "symmetry": "Au (∥ b)", "relative_intensity": 0, "raman_active": false, "kinetic_energy": "O 94%", "motion": "stretches Cu–O and Pt–O"}, {"frequency_cm-1": 532, "symmetry": "Ag", "relative_intensity": null, "raman_active": true, "kinetic_energy": "O 83%", "motion": "stretches Cu–O"}, {"frequency_cm-1": 536, "symmetry": "Bu (⊥ b)", "relative_intensity": 38, "raman_active": false, "kinetic_energy": "O 84%", "motion": "stretches Cu–O"}, {"frequency_cm-1": 553, "symmetry": "Bg", "relative_intensity": null, "raman_active": true, "kinetic_energy": "O 93%", "motion": "stretches Pt–O and Cu–O"}, {"frequency_cm-1": 553, "symmetry": "Bu (⊥ b)", "relative_intensity": 18, "raman_active": false, "kinetic_energy": "O 86%", "motion": "stretches Pt–O"}, {"frequency_cm-1": 562, "symmetry": "Au (∥ b)", "relative_intensity": 100, "raman_active": false, "kinetic_energy": "O 87%", "motion": "stretches Cu–O and Pt–O"}, {"frequency_cm-1": 627, "symmetry": "Ag", "relative_intensity": null, "raman_active": true, "kinetic_energy": "O 97%", "motion": "stretches Cu–O"}, {"frequency_cm-1": 635, "symmetry": "Bu (⊥ b)", "relative_intensity": 0, "raman_active": false, "kinetic_energy": "O 93%", "motion": "stretches Cu–O"}, {"frequency_cm-1": 644, "symmetry": "Ag", "relative_intensity": null, "raman_active": true, "kinetic_energy": "O 98%", "motion": "stretches Pt–O and Cu–O"}, {"frequency_cm-1": 651, "symmetry": "Bu (⊥ b)", "relative_intensity": 2, "raman_active": false, "kinetic_energy": "O 97%", "motion": "stretches Cu–O"}, {"frequency_cm-1": 652, "symmetry": "Ag", "relative_intensity": null, "raman_active": true, "kinetic_energy": "O 97%", "motion": "stretches Cu–O and Pt–O"}]}, "ground_state": {"method": "r²SCAN", "program": "dft", "energy_above_hull_meV_per_atom": 17, "magnetic_order": "antiferromagnetic"}, "notes_on_the_results": {"notes": ["The Born charges, as means over directions and each element's atoms, are 1.86 for Cu, 0.91 for Pt and −1.67 for O. A line's dipole needn't follow from the mean Born charges, since their principal values run from 0.53 to 3.24 for Cu, from −1.04 to 2.99 for Pt and from −2.11 to −0.27 for O.", "The remaining notes are on the crystal's structure and ground state.", "In its magnetic order, a distortion shifts atoms by up to 0.03 Å, which is averaged out in the structure that is given.", "The ground state's band edges weren't searched for again with spin–orbit coupling, so its gap with that may be too wide.", "Without a U, the gap in r²SCAN of a compound with moments on an open d shell can be several times too narrow."]}, "run_times": {"this_property": ["r²SCAN finite-difference Γ-point phonons with their ground state (40 atoms, 105 k-points, spin-polarised): 3.0 h on 16 vCPUs (Intel Xeon).", "r²SCAN single point with Berry-phase polarisation, 71 runs (40 atoms, 140 k-points, spin-polarised): 95 s to 7.4 min each on 16 vCPUs, summing to 5.0 h.", "HSE06 single point (40 atoms, 18 k-points, spin-polarised): 3.2 min on 16 vCPUs (Intel Xeon).", "HSE06 DFPT permittivity and Born charges with their ground state (40 atoms, 18 k-points, further k-points of its own for the field's response, spin-polarised): 48 min on 32 vCPUs (Intel Xeon).", "Together these used 155 vCPU-hours."]}}